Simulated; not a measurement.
{"formula": "C8H20I4N4Zn", "space_group": "P-1", "property": "electric field gradients and quadrupole couplings", "method": {"name": "r²SCAN+rVV10", "program": "dft", "known_error": "In our tests on 74 crystals, 83 quadrupole couplings of various elements lay typically 10% from the measured ones, and within 25% four times in five, though small ones can be far off."}, "notes": ["The gradients are for atoms at rest. Vzz is the tensor's principal value of largest size. A coupling is the size of eQVzz/h, for the isotope's tabulated quadrupole moment Q (Stone, IAEA, INDC(NDS)-0833, 2021). A site's number counts its element's sites in the structure's order.", "Spin–orbit coupling is left out, which can move the gradients at and beside I. In our tests it moved some heavy elements' by next to nothing, and Bi's in Bi₂Se₃ by over half.", "Our tests had no ²H, and no ¹⁴N in a molecule. Where water or a CH₃, NH₃ or NH₄ group turns, a measured coupling is an average, and can be far smaller.", "The remaining notes are on the crystal's structure and ground state.", "In a crystal of molecules, the gap in r²SCAN+rVV10 was typically 35 to 45% narrower than by G₀W₀ in our tests.", "With spin–orbit coupling a gap in r²SCAN+rVV10 is usually too narrow, so it needn't be nearer the real one than the gap without."], "caution": "The crystal's structure or ground state is in some doubt; see the notes after the results.", "structure": {"cell": {"a": 8.326, "b": 9.058, "c": 12.116, "alpha": 95.04, "beta": 103.42, "gamma": 91.29}, "sites": [["N", "2i", 0.2003, 0.1917, 0.3655], ["N", "2i", 0.2264, 0.4649, 0.2758], ["N", "2i", 0.245, 0.0452, 0.1607], ["N", "2i", 0.2687, 0.319, 0.071], ["H", "2i", 0.0993, 0.1482, 0.3874], ["H", "2i", 0.1542, 0.3773, 0.4665], ["H", "2i", 0.1321, 0.5237, 0.2957], ["H", "2i", 0.1612, 0.906, 0.2658], ["H", "2i", 0.1712, -0.0218, 0.0956], ["H", "2i", 0.1891, 0.3576, 0.0035], ["H", "2i", 0.2022, 0.5993, 0.1426], ["H", "2i", 0.2557, 0.1293, 0.9576], ["H", "2i", 0.3461, 0.3008, 0.5207], ["H", "2i", 0.3401, 0.0207, 0.4465], ["H", "2i", 0.3727, 0.8874, 0.2654], ["H", "2i", 0.3826, 0.5375, 0.4369], ["H", "2i", 0.3907, 0.6331, 0.2467], ["H", "2i", 0.4437, 0.1344, 0.3717], ["H", "2i", 0.4521, 0.9878, 0.093], ["H", "2i", 0.4532, 0.3879, 0.3596], ["H", "2i", 0.4335, 0.5014, 0.0683], ["H", "2i", 0.4536, 0.2195, -0.0027], ["H", "2i", 0.4856, 0.1419, 0.196], ["H", "2i", 0.4926, 0.393, 0.1833], ["Zn", "2i", 0.1342, 0.2512, 0.1925], ["C", "2i", 0.2607, 0.3271, 0.4423], ["C", "2i", 0.2756, 0.9671, 0.2647], ["C", "2i", 0.3251, 0.0783, 0.3692], ["C", "2i", 0.3012, 0.5461, 0.1992], ["C", "2i", 0.3432, 0.4348, 0.3814], ["C", "2i", 0.3461, 0.1879, 0.029], ["C", "2i", 0.3947, 0.0862, 0.1233], ["C", "2i", 0.3862, 0.4403, 0.129], ["I", "2i", 0.169, 0.7542, 0.9188], ["I", "2i", 0.1824, 0.364, 0.7594], ["I", "2i", 0.1984, 0.0602, 0.6639], ["I", "2i", 0.2091, 0.7491, 0.5631]], "relaxed_in": "r²SCAN+rVV10", "starting_structure": "a measured one from the Crystallography Open Database"}, "values": {"sites": {"N1": {"Vzz_1e21_V_per_m2": -7.61, "asymmetry": 0.26, "isotope": "14N", "quadrupole_coupling_size_MHz": 3.76, "highest_NQR_line_MHz": 3.07}, "N2": {"Vzz_1e21_V_per_m2": -7.75, "asymmetry": 0.24, "isotope": "14N", "quadrupole_coupling_size_MHz": 3.83, "highest_NQR_line_MHz": 3.11}, "N3": {"Vzz_1e21_V_per_m2": -7.78, "asymmetry": 0.26, "isotope": "14N", "quadrupole_coupling_size_MHz": 3.85, "highest_NQR_line_MHz": 3.13}, "N4": {"Vzz_1e21_V_per_m2": -8.07, "asymmetry": 0.24, "isotope": "14N", "quadrupole_coupling_size_MHz": 3.99, "highest_NQR_line_MHz": 3.23}, "H1": {"Vzz_1e21_V_per_m2": 3.37, "asymmetry": 0.13, "isotope": "2H", "quadrupole_coupling_size_MHz": 0.233, "highest_NQR_line_MHz": 0.182}, "H2": {"Vzz_1e21_V_per_m2": 2.63, "asymmetry": 0.05, "isotope": "2H", "quadrupole_coupling_size_MHz": 0.182, "highest_NQR_line_MHz": 0.139}, "H3": {"Vzz_1e21_V_per_m2": 3.28, "asymmetry": 0.14, "isotope": "2H", "quadrupole_coupling_size_MHz": 0.227, "highest_NQR_line_MHz": 0.178}, "H4": {"Vzz_1e21_V_per_m2": 2.65, "asymmetry": 0.06, "isotope": "2H", "quadrupole_coupling_size_MHz": 0.183, "highest_NQR_line_MHz": 0.14}, "H5": {"Vzz_1e21_V_per_m2": 3.31, "asymmetry": 0.14, "isotope": "2H", "quadrupole_coupling_size_MHz": 0.229, "highest_NQR_line_MHz": 0.18}, "H6": {"Vzz_1e21_V_per_m2": 3.39, "asymmetry": 0.14, "isotope": "2H", "quadrupole_coupling_size_MHz": 0.234, "highest_NQR_line_MHz": 0.184}, "H7": {"Vzz_1e21_V_per_m2": 2.64, "asymmetry": 0.05, "isotope": "2H", "quadrupole_coupling_size_MHz": 0.182, "highest_NQR_line_MHz": 0.139}, "H8": {"Vzz_1e21_V_per_m2": 2.65, "asymmetry": 0.05, "isotope": "2H", "quadrupole_coupling_size_MHz": 0.183, "highest_NQR_line_MHz": 0.14}, "H9": {"Vzz_1e21_V_per_m2": 2.67, "asymmetry": 0.06, "isotope": "2H", "quadrupole_coupling_size_MHz": 0.184, "highest_NQR_line_MHz": 0.141}, "H10": {"Vzz_1e21_V_per_m2": 2.64, "asymmetry": 0.05, "isotope": "2H", "quadrupole_coupling_size_MHz": 0.182, "highest_NQR_line_MHz": 0.139}, "H11": {"Vzz_1e21_V_per_m2": 2.67, "asymmetry": 0.05, "isotope": "2H", "quadrupole_coupling_size_MHz": 0.184, "highest_NQR_line_MHz": 0.141}, "H12": {"Vzz_1e21_V_per_m2": 2.65, "asymmetry": 0.05, "isotope": "2H", "quadrupole_coupling_size_MHz": 0.183, "highest_NQR_line_MHz": 0.14}, "H13": {"Vzz_1e21_V_per_m2": 2.66, "asymmetry": 0.05, "isotope": "2H", "quadrupole_coupling_size_MHz": 0.184, "highest_NQR_line_MHz": 0.14}, "H14": {"Vzz_1e21_V_per_m2": 2.61, "asymmetry": 0.06, "isotope": "2H", "quadrupole_coupling_size_MHz": 0.181, "highest_NQR_line_MHz": 0.138}, "H15": {"Vzz_1e21_V_per_m2": 2.69, "asymmetry": 0.06, "isotope": "2H", "quadrupole_coupling_size_MHz": 0.186, "highest_NQR_line_MHz": 0.142}, "H16": {"Vzz_1e21_V_per_m2": 2.61, "asymmetry": 0.06, "isotope": "2H", "quadrupole_coupling_size_MHz": 0.18, "highest_NQR_line_MHz": 0.138}, "H17": {"Vzz_1e21_V_per_m2": 2.69, "asymmetry": 0.05, "isotope": "2H", "quadrupole_coupling_size_MHz": 0.186, "highest_NQR_line_MHz": 0.142}, "H18": {"Vzz_1e21_V_per_m2": 2.66, "asymmetry": 0.07, "isotope": "2H", "quadrupole_coupling_size_MHz": 0.184, "highest_NQR_line_MHz": 0.141}, "H19": {"Vzz_1e21_V_per_m2": 2.64, "asymmetry": 0.05, "isotope": "2H", "quadrupole_coupling_size_MHz": 0.183, "highest_NQR_line_MHz": 0.139}, "H20": {"Vzz_1e21_V_per_m2": 2.65, "asymmetry": 0.06, "isotope": "2H", "quadrupole_coupling_size_MHz": 0.183, "highest_NQR_line_MHz": 0.14}, "Zn": {"Vzz_1e21_V_per_m2": 4.42, "asymmetry": 0.12, "isotope": "67Zn", "quadrupole_coupling_size_MHz": 13.0, "highest_NQR_line_MHz": 3.9}, "C1": {"Vzz_1e21_V_per_m2": 2.76, "asymmetry": 0.33}, "C2": {"Vzz_1e21_V_per_m2": 2.68, "asymmetry": 0.26}, "C3": {"Vzz_1e21_V_per_m2": 2.76, "asymmetry": 0.31}, "C4": {"Vzz_1e21_V_per_m2": 2.66, "asymmetry": 0.3}, "C5": {"Vzz_1e21_V_per_m2": 2.62, "asymmetry": 0.22}, "C6": {"Vzz_1e21_V_per_m2": 2.65, "asymmetry": 0.32}, "C7": {"Vzz_1e21_V_per_m2": 2.61, "asymmetry": 0.19}, "C8": {"Vzz_1e21_V_per_m2": 2.57, "asymmetry": 0.24}, "I1": {"Vzz_1e21_V_per_m2": 30.7, "asymmetry": 0.35, "Vzz_axis": "towards a neighbouring Zn", "isotope": "127I", "quadrupole_coupling_size_MHz": 511, "highest_NQR_line_MHz": 150}, "I2": {"Vzz_1e21_V_per_m2": 75.1, "asymmetry": 0.07, "Vzz_axis": "towards a neighbouring I", "isotope": "127I", "quadrupole_coupling_size_MHz": 1249, "highest_NQR_line_MHz": 374}, "I3": {"Vzz_1e21_V_per_m2": 137, "asymmetry": 0.05, "Vzz_axis": "towards a neighbouring I", "isotope": "127I", "quadrupole_coupling_size_MHz": 2278, "highest_NQR_line_MHz": 683}, "I4": {"Vzz_1e21_V_per_m2": 62.5, "asymmetry": 0.09, "Vzz_axis": "towards a neighbouring I", "isotope": "127I", "quadrupole_coupling_size_MHz": 1040, "highest_NQR_line_MHz": 312}}}, "ground_state": {"method": "r²SCAN+rVV10", "program": "dft", "energy_above_hull_meV_per_atom": 150, "magnetic_order": "none"}, "notes_on_the_results": {"notes": ["By Löwdin's projections, I2's p orbital along the axis of Vzz holds 1.41 electrons, and the two across it 1.95 each on average; I3's p orbital along the axis of Vzz holds 1.10 electrons, and the two across it 1.97 each on average; I4's p orbital along the axis of Vzz holds 1.50 electrons, and the two across it 1.95 each on average. These counts move charge from anions to cations, so they compare only between sites with like neighbours, and to about 0.03 electron. In our tests such counts followed large changes of a gradient, but not always those of about 10%.", "The remaining notes are on the crystal's structure and ground state.", "Its volume ends 5% smaller than in the measured structure from which it began. The calculation leaves out thermal and zero-point expansion.", "The ground state's band edges weren't searched for again with spin–orbit coupling, so its gap with that may be too wide."]}, "run_times": {"this_property": ["r²SCAN+rVV10 single point with electric field gradients (74 atoms, 48 k-points): 74 s on 16 vCPUs (Intel Xeon).", "r²SCAN+rVV10 single point (74 atoms, 48 k-points): 91 s on 16 vCPUs (Intel Xeon).", "Together these used 44 vCPU-minutes."]}}